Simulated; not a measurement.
{"formula": "YMg2In", "space_group": "F-43m", "property": "relaxed structure and formation energy", "method": {"name": "r²SCAN", "program": "dft", "known_error": "On alloys and other crystals with few anions or none in our tests, it missed measured formation enthalpies by 0.05 eV per atom and volumes by 1.5% on average. Its competing phases and elements may have used any of our builds. Put on one zero, their energies agreed within 0.13 meV per atom in nine of ten, but about one magnetic run in fifty ended in another state."}, "notes": ["A learned potential took the relaxation's first steps, and DFT finished it. No distortion of lower symmetry was looked for, except any that an order of spins or orbitals brings, so the crystal may be unstable against one.", "The hull is built from a list of measured and predicted phases of these elements, in the same method. Most of those were relaxed by a learned potential and then loosely by DFT, which in a few left the potential's cell as it was.", "In our tests the cohesive energies of 22 transition metals missed by 0.4 eV per atom on average, and a compound carries its elements' errors in proportion.", "The states at the Fermi level are averaged over about 0.1 eV.", "A label such as Mg1 counts that element's sites, in the structure's order.", "The formation energy is relative to hcp Y (ferromagnetic in r²SCAN, unlike the real metal; the moments lower that metal by about 40 meV per Y atom), hcp Mg and tetragonal In."], "structure": {"cell": {"a": 7.267}, "sites": [["Y", "4a", 0, 0, 0], ["Mg", "4b", 0.5, 0.5, 0.5], ["Mg", "4c", 0.25, 0.25, 0.25], ["In", "4d", 0.75, 0.75, 0.75]], "relaxed_in": "r²SCAN", "before_relaxation": {"source": "a calculated one from the Open Quantum Materials Database", "space_group": "F-43m", "cell": {"a": 7.28}, "sites": [["Y", "4a", 0, 0, 0], ["Mg", "4b", 0.5, 0.5, 0.5], ["Mg", "4c", 0.25, 0.25, 0.25], ["In", "4d", 0.75, 0.75, 0.75]]}}, "values": {"formation_energy_eV_per_atom": -0.279, "energy_above_hull_meV_per_atom": 114, "cohesive_energy_eV_per_atom": 2.76, "band_gap_eV": 0.0, "states_at_fermi_level_per_eV_per_atom": 0.27, "unenhanced_sommerfeld_coefficient_mJ_per_K2_per_mol_of_atoms": 0.64, "density_g_per_cm3": 4.37, "volume_Å3_per_atom": 23.99, "magnetic_order": "none", "dimensions_of_bonding": 3, "is_polar": false, "nearest_neighbours_Å": {"Mg–In": 3.15, "Mg–Mg": 3.15, "Y–Mg": 3.15}, "neighbours": {"Y": "10 Mg (4 at 3.15 and 6 at 3.63 Å) and 4 In at 3.15 Å", "Mg1": "4 Mg at 3.15 Å, 4 In at 3.15 Å and 6 Y at 3.63 Å", "Mg2": "4 Y at 3.15 Å, 4 Mg at 3.15 Å and 6 In at 3.63 Å", "In": "10 Mg (4 at 3.15 and 6 at 3.63 Å) and 4 Y at 3.15 Å"}, "lowest_mixture_of_other_formulas": [{"formula": "YMgIn", "space_group": "P-62m", "share_of_atoms": 0.75, "formation_energy_eV_per_atom": -0.524, "structure_is_from": "the Materials Project"}, {"formula": "Mg", "share_of_atoms": 0.25}], "energy_above_that_mixture_meV_per_atom": 114}, "notes_on_the_results": {"notes": ["Another structure of this formula, one from Alexandria in space group P4/mmm, lies 70 meV per atom below the crystal. That structure has a formation energy of −0.349 eV per atom and 24.4 Å³ per atom, and is listed with 4 atoms in its primitive cell. On its own mesh of k-points, that structure's gap is zero in r²SCAN.", "No lower state came from starting with parallel or opposed spins.", "Its electrons could fill whole bands, but these overlap the next by at least 0.71 eV."]}, "run_times": {"relaxation_and_ground_state": ["The learned potential PET-MAD, first guess at the structure, which DFT may not use (4 atoms): 7 s on 4 vCPUs (AMD EPYC).", "r²SCAN single point, 8 runs: from 4 s (4 atoms, 7×7×7 k-mesh, light settings) to 26 s (8 atoms, 256 k-points, spin-polarised, light settings) on 4 vCPUs (Intel Xeon), summing to 1.7 min.", "r²SCAN relaxation, 2 runs (4 atoms, 4 steps): 7 s (7×7×7 k-mesh) and 13 s (13×13×13 k-mesh) on 4 vCPUs (Intel Xeon).", "r²SCAN single point with band energies, 4 runs (4 atoms, 8×8×8 k-mesh): from 10 s (bands at 14 k-points) to 19 s (bands at 96 k-points) on 4 vCPUs (Intel Xeon), summing to 55 s.", "Together these used 12 vCPU-minutes."]}}